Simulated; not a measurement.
{"formula": "Ni4Ge3Si", "space_group": "Pm", "property": "orbital make-up of the electronic states", "method": {"name": "r²SCAN, with Löwdin's projections of the states", "program": "our DFT code", "known_error": "In our tests on 61 crystals, our DFT code and VASP agreed within 0.05 eV on a centre and 1 point on a share nine times in ten, but another choice of orbitals often changes a share by 10 to 60% of itself, and typically moves a centre by 0.1 eV, or by 0.3 for an early metal's d and 0.7 for a metal's p."}, "notes": ["Our DFT code projects the states on free atoms' orbitals, made orthogonal by Löwdin's method, and our own script averages over energy, so counts and shares are approximate.", "A shell's centre is the mean energy of the middle 80% of its filled states, over all its element's atoms, and its marks are the means around their 10% and 90% points. Its count includes its share of the bonds, so a formally empty shell has one too.", "Energies are from the Fermi level, and states are counted down to −12 eV, or −17 for Ge 4s, Ge 4p and Si 3p. A shell may have gaps between its marks, so its centre is a mean and needn't be a level. Weight in a distant band can pull a mark far out, and the centre too.", "Densities of states are of both spins, and are converged to about 5%, except beside narrow peaks and in dips. Those at the Fermi level are averaged over about 0.1 eV, so beside a steep edge they take in its tail.", "The rest of the states lies in shells that aren't named, such as most elements' outer s, or in no orbital, as between the atoms. Most metals' empty p shells aren't projected on, so their neighbours' counts and shares take in part of that weight."], "values": {"filled_shells": {"Ni 3d": {"electrons_per_atom": 8.9, "centre_eV": -2.69, "lower_mark_eV": -4.3, "upper_mark_eV": -1.5}, "Ge 4s": {"electrons_per_atom": 1.5, "centre_eV": -9.26, "lower_mark_eV": -12.1, "upper_mark_eV": -3.9}, "Ge 4p": {"electrons_per_atom": 2.9, "centre_eV": -4.31, "lower_mark_eV": -8.8, "upper_mark_eV": -1.3}, "Si 3p": {"electrons_per_atom": 2.8, "centre_eV": -4.4, "lower_mark_eV": -8.7, "upper_mark_eV": -1.4}}, "states_at_the_fermi_level_per_eV_per_atom": 0.27, "mean_states_per_eV_per_atom_in_ranges_from_the_fermi_level": {"−1.5 to 0 eV": 0.43, "−0.3 to 0 eV": 0.27, "0 to 0.3 eV": 0.31, "0 to 1.5 eV": 0.36}, "shares_at_the_fermi_level_percent": {"Ni 3d": 52, "Ge 4p": 25, "Si 3p": 8, "Ge 4s": 7, "the rest": 7}, "states_at_the_fermi_level_per_eV_per_atom_of_its_element": {"Ni 3d": 0.28, "Ge 4s": 0.054, "Ge 4p": 0.18, "Si 3p": 0.18}}, "structure": {"cell": {"a": 5.279, "b": 3.407, "c": 5.758, "beta": 90.02}, "sites": [["Ni", "1a", 0, 0, 0], ["Ni", "1a", 0.4822, 0, 0.1147], ["Ni", "1b", 0.0057, 0.5, 0.6059], ["Ni", "1b", 0.4982, 0.5, 0.4858], ["Ge", "1a", 0.3107, 0, 0.7153], ["Ge", "1a", 0.811, 0, 0.3833], ["Ge", "1b", 0.6883, 0.5, 0.8887], ["Si", "1b", 0.1854, 0.5, 0.2183]], "relaxed_in": "r²SCAN", "starting_structure": "a calculated one from the Open Quantum Materials Database"}, "ground_state": {"method": "r²SCAN", "program": "our DFT code", "energy_above_hull_meV_per_atom": 21, "magnetic_order": "none"}, "notes_on_the_results": {"notes": ["Within 1.5 eV of the Fermi level the density of states, per eV and atom and averaged over about 0.1 eV, is highest (1.01) at the lower end of that range. Within 1.5 eV of the Fermi level it is lowest (0.27) at −0.20 eV."]}, "run_times": {"this_property": ["Our DFT code, r²SCAN single point with density of states (8 atoms, 420 k-points, 2,964-point k-mesh for the density of states): 51 s on 16 vCPUs (AMD EPYC)."]}}